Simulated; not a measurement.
{"formula": "Sr5Cd2Sb5F", "space_group": "Cmcm", "property": "orbital make-up of the electronic states", "method": {"name": "r²SCAN+rVV10, with Löwdin's projections of the states", "program": "our DFT code", "known_error": "In our tests on 61 crystals, our DFT code and VASP agreed within 0.05 eV on a centre and 1 point on a share nine times in ten, but another choice of orbitals often changes a share by 10 to 60% of itself, and typically moves a centre by 0.1 eV, or by 0.3 for an early metal's d and 0.7 for a metal's p."}, "notes": ["Our DFT code projects the states on free atoms' orbitals, made orthogonal by Löwdin's method, and our own script averages over energy, so counts and shares are approximate.", "A shell's centre is the mean energy of the middle 80% of its filled states, over all its element's atoms, and its marks are the means around their 10% and 90% points. Its count includes its share of the bonds, so a formally empty shell has one too.", "What a shell has below the lowest energy that is counted, as in the 2s bands of N, O and F, is left out, so its count can be short.", "In our tests against measurement (in arXiv:1505.05245 and arXiv:2007.11150), r²SCAN put the d states of Zn and Cd 1.6 to 3.2 eV too high.", "Energies are from the Fermi level, and states are counted down to −12 eV, or −17 for Cd 4d and Sb 5s. A shell may have gaps between its marks, so its centre is a mean and needn't be a level. Weight in a distant band can pull a mark far out, and the centre too.", "Densities of states are of both spins, and are converged to about 5%, except beside narrow peaks and in dips. Those at the Fermi level are averaged over about 0.1 eV, so beside a steep edge they take in its tail.", "The rest of the states lies in shells that aren't named, such as most elements' outer s, or in no orbital, as between the atoms. Most metals' empty p shells aren't projected on, so their neighbours' counts and shares take in part of that weight.", "The empty d shell of Sr is projected on for the shares, and not for the counts.", "The d shell of Sr is wide enough to take in part of the neighbours' states, so its weight at the Fermi level can be too high.", "These states are calculated without spin–orbit coupling, which would split Sb 5p."], "caution": "The crystal's structure or ground state is in some doubt; see the notes after the results.", "values": {"filled_shells": {"Cd 4d": {"electrons_per_atom": 10.0, "centre_eV": -9.12, "lower_mark_eV": -9.7, "upper_mark_eV": -8.5}, "Sb 5s": {"electrons_per_atom": 1.8, "centre_eV": -9.01, "lower_mark_eV": -10.4, "upper_mark_eV": -6.6}, "Sb 5p": {"electrons_per_atom": 4.6, "centre_eV": -2.04, "lower_mark_eV": -4.0, "upper_mark_eV": -0.9}, "F 2p": {"electrons_per_atom": 5.8, "centre_eV": -6.37, "lower_mark_eV": -6.5, "upper_mark_eV": -6.3}}, "states_at_the_fermi_level_per_eV_per_atom": 0.064, "mean_states_per_eV_per_atom_in_ranges_from_the_fermi_level": {"−1.5 to 0 eV": 0.45, "−0.3 to 0 eV": 0.082, "0 to 0.3 eV": 0.048, "0 to 1.5 eV": 0.098}, "shares_at_the_fermi_level_percent": {"Sb 5p": 63, "Sr 4d": 28, "Sb 5s": 4, "Cd 4d": 1, "the rest": 4}, "states_at_the_fermi_level_per_eV_per_atom_of_its_element": {"Sr 4d": 0.046, "Cd 4d": 0.003, "Sb 5s": 0.006, "Sb 5p": 0.11, "F 2p": 0.0}}, "structure": {"cell": {"a": 4.753, "b": 22.161, "c": 14.777}, "sites": [["Sr", "4a", 0, 0, 0], ["Sr", "4c", 0, 0.0976, 0.25], ["Sr", "4c", 0, 0.8988, 0.25], ["Sr", "8f", 0, 0.2716, 0.12], ["Cd", "8f", 0, 0.3686, 0.586], ["Sb", "4c", 0, 0.7068, 0.25], ["Sb", "8f", 0, 0.1494, 0.5189], ["Sb", "8f", 0, 0.4954, 0.6546], ["F", "4c", 0, 0.3444, 0.25]], "relaxed_in": "r²SCAN+rVV10", "starting_structure": "a measured one from the Crystallography Open Database"}, "ground_state": {"method": "r²SCAN+rVV10", "program": "our DFT code", "energy_above_hull_meV_per_atom": 0, "magnetic_order": "none"}, "notes_on_the_results": {"notes": ["Within 1.5 eV of the Fermi level the density of states, per eV and atom and averaged over about 0.1 eV, is highest (0.88) at −1.40 eV. It stays above half of that from −2.93 to −0.83 eV, which reaches beyond those 1.5 eV. Within 1.5 eV of the Fermi level it is lowest (0.046) at +0.25 eV.", "The remaining notes are on the crystal's structure and ground state.", "The ground state's bands, in r²SCAN+rVV10, touch or overlap only slightly, and that functional can close a real gap."]}, "run_times": {"this_property": ["Our DFT code, r²SCAN+rVV10 single point with density of states, 2 runs (26 atoms, 192 k-points, 980-point k-mesh for the density of states): 5.0 to 5.4 min each on 16 vCPUs (AMD EPYC).", "Of these, the runs added for the analysis of the shells (methods run: r²SCAN+rVV10) used 80 vCPU-minutes.", "Of these, the runs added for the analysis of the Fermi level (methods run: r²SCAN+rVV10) used 87 vCPU-minutes.", "A calculation may also rest on runs that weren't added for it."]}}